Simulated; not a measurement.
{"formula": "Zr5Co2Ni", "space_group": "I4/mcm", "property": "altermagnetism and spin splitting", "method": {"name": "r²SCAN", "program": "dft", "known_error": "Its classing of a given order agreed with a second analysis for all 137 antiferromagnets in our tests, so it is as sure as the calculated order and structure."}, "notes": ["The remaining notes are on the crystal's structure and ground state.", "r²SCAN puts the magnetic metals Cr, Fe and Co too low in energy beside many of their compounds, so one that has been made can seem unstable, most of all where that element is among its competing phases."], "caution": "The crystal's structure or ground state is in some doubt; see the notes after the results.", "structure": {"cell": {"a": 6.534, "c": 13.478}, "sites": [["Zr", "4c", 0, 0, 0], ["Zr", "16l", 0.1683, 0.6683, 0.1487], ["Co", "8h", 0.3693, 0.8693, 0], ["Ni", "4a", 0, 0, 0.25]], "relaxed_in": "r²SCAN", "starting_structure": "a calculated one from the Alexandria database"}, "values": {"is_altermagnet": false, "largest_spin_moment_within_a_sphere_μB": 0.3}, "ground_state": {"method": "r²SCAN", "program": "dft", "energy_above_hull_meV_per_atom": 116, "magnetic_order": "antiferromagnetic", "kind_of_order_is_decided_in_this_method": false}, "notes_on_the_results": {"notes": ["In the calculated order, spins are opposed in all of the Co–Co pairs at 2.41 Å. The real crystal's pattern can be another.", "It isn't an altermagnet, since a translation takes one spin's atoms to the other's, which makes the two spins' bands the same at every k-point. None of the orders that were searched is one.", "The remaining notes are on the crystal's structure and ground state.", "The magnetic order is undecided, since the lowest states are too close to rank with confidence. DFT often gives a metal weak moments that the real one lacks, so this one's may not be real."]}}